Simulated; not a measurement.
{"formula": "RbZnBe3F9", "space_group": "P-6c2", "property": "vacancy", "of": {"defect": "Rb vacancy", "charge": 0}, "method": {"name": "r²SCAN supercell, relaxed in a fixed cell", "program": "dft", "known_error": "In 25 pure metals the vacancy's energy was 0.3 eV from the measured one on average and up to 1.1 eV off, and five vacancies other than O's in compounds with a gap were 0.2 to 1.1 eV too low; no alloy or metallic compound was checked, and of magnetic compounds only two oxides, whose O vacancies were 0.3 and 0.9 eV too high."}, "notes": ["It is in a supercell of 84 atoms that repeats every 11.6 Å.", "In the compound the chemical potential of Rb is at most its element's, and wherever it is lower, the vacancy costs less by as much.", "Only the neutral defect was calculated, though in a crystal with a gap a charged one may cost less.", "The remaining notes are on the crystal's structure and ground state.", "The gap of a halide in r²SCAN is typically 25 to 35% too narrow, by our tests."], "caution": "Some of these results are doubtful; see the notes after them.", "values": {"formation_energy_with_its_atom_put_in_its_element_eV": 7.4, "the_same_with_no_atom_moved_eV": 7.7, "element_as": "bcc Rb (space group Im-3m)", "change_of_net_moment_muB": 1.0}, "structure": {"cell": {"a": 6.675, "c": 9.674}, "sites": [["Rb", "2a", 0, 0, 0], ["Zn", "2c", "1/3", "2/3", 0], ["Be", "6k", 0.4561, 0.0559, 0.25], ["F", "6k", 0.4249, 0.2766, 0.25], ["F", "12l", 0.0817, 0.4213, 0.1192]], "relaxed_in": "r²SCAN", "starting_structure": "a calculated one from the Materials Project"}, "ground_state": {"method": "r²SCAN", "program": "dft", "energy_above_hull_meV_per_atom": 0, "magnetic_order": "none"}, "notes_on_the_results": {"notes": ["Relaxing moves the nearest atoms: 6 F by 0.01 Å outwards.", "The crystal's gap in r²SCAN is 7.03 eV, and the vacancy leaves 1.0 holes in the valence band or near it. Electrons or holes crowd the band of so small a cell, and an estimate of that, 0.11 eV, has been taken off the energy. Even so, the vacancy's energy can lie 0.5 eV from a lone one's.", "Many real oxides, nitrides and halides trap a hole on one or two anions beside a cation's vacancy, and a functional without exact exchange tends to spread it. So such a vacancy's empty levels may lie much deeper in the gap, and nothing here shows that it is a shallow acceptor.", "A learned potential (PET-OMat) gave DFT its first guess, and found no other low minimum by pushing the atoms around this vacancy."]}, "run_times": {"this_property": ["The learned potential PET-OMat, relaxations of a supercell with a vacancy (83 atoms, 1 defect position): 2.6 min on 16 vCPUs (AMD EPYC).", "r²SCAN relaxation in a fixed cell, 3 runs (9 k-points, 5 steps): from 22 s (83 atoms) to 40 s (83 atoms, spin-polarised) on 16 vCPUs (AMD EPYC), summing to 91 s.", "r²SCAN single point, 4 runs (83 atoms, spin-polarised): from 26 s (9 k-points) to 30 s (16 k-points) on 16 vCPUs (AMD EPYC), summing to 1.9 min.", "r²SCAN single point, 2 runs (28 atoms): 12 s (3×3×3 k-mesh) and 14 s (48 k-points) on 4 vCPUs (AMD EPYC).", "Together these used 98 vCPU-minutes.", "Its runs, timed or not, include those on the perfect crystal, but not any shared ones behind its element's energy."]}}